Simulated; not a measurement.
{"formula": "LaAl", "space_group": "Cmcm", "property": "an error bar on a formation energy", "method": {"name": "BEEF-vdW's ensemble, starting from the crystal as relaxed in r²SCAN", "program": "VASP 6.6.1", "settings": {"compare": "elements"}, "run_in": "BEEF-vdW", "as_run": ["Energies in BEEF-vdW, by VASP. Each spread is one standard deviation over its ensemble of functionals, with the structures and densities held.", "The crystal was relaxed again in BEEF-vdW, and its volume grew by 0.2%."], "by_quantity": ["formation energy: BEEF-vdW, with its ensemble's spread"], "in_general": "The crystal, its elements and competing phases are relaxed in BEEF-vdW, which has an ensemble of variants (Wellendorff et al., 2012). All variants are GGAs with the same dispersion, so their spread misses shared errors. Of our 124 nonmagnetic compounds, 65% had a measured enthalpy within one spread. BEEF-vdW's formation enthalpies averaged 0.18 eV per atom too shallow for insulators, 0.12 for carbides, nitrides and borides, and about right for intermetallics. VASP gives the energies, their parts, forces and stresses, and ASE makes the ensemble's members from the parts. Our own scripts step the structures to their minima, take differences between phases, and work out the members' spread and shares."}, "notes": ["Energies in BEEF-vdW, by VASP. Each spread is one standard deviation over its ensemble of functionals, with the structures and densities held.", "It wasn't set against any competing phase."], "values": {"formation_energy_in_BEEF-vdW_in_eV_per_atom": -0.416, "spread_of_the_formation_energy_over_BEEF-vdW's_ensemble_in_eV_per_atom": 0.059}, "structure": {"cell": {"a": 9.473, "b": 7.793, "c": 5.756}, "sites": [["La", "8g", 0.1769, 0.3374, 0.25], ["Al", "4a", 0, 0, 0], ["Al", "4c", 0, 0.6989, 0.25]], "relaxed_in": "r²SCAN", "starting_structure": "a calculated one from the Materials Project"}, "notes_on_the_results": {"notes": ["The crystal was relaxed again in BEEF-vdW, and its volume grew by 0.2%.", "Formation energy: −0.416 eV per atom, with a spread of 0.059, from double hcp La (space group P6_3/mmc) and fcc Al (space group Fm-3m)."], "on_the_method": {"uncertainty_of_the_calculation": {"formation energy": "0.06 eV per atom"}}}, "run_times": {"this_calculation": ["VASP, BEEF-vdW single point, 2 runs (8 atoms): 22 s (24 k-points, light settings) and 58 s (240 k-points) on 16 vCPUs.", "The learned potential PET-OMat, finite-difference Hessian to precondition DFT's relaxation, 2 runs (8 atoms): 9 to 10 s each on 4 vCPUs (AMD EPYC).", "VASP, BEEF-vdW relaxation, 2 runs (8 atoms, 4 steps): 2.5 min (96 k-points) and 3.8 min (240 k-points) on 16 vCPUs (Intel Xeon).", "VASP, BEEF-vdW single point with its error ensemble, 3 runs: from 16 s (1 atom, 19×19×19 k-mesh) to 2.0 min (4 atoms, 980 k-points) on 16 vCPUs (AMD EPYC), summing to 3.9 min.", "Together these used 3.1 vCPU-hours."]}}